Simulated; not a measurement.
{"formula": "Ca12Bi4N3Se", "space_group": "Im-3m", "property": "relaxed structure and formation energy", "method": {"name": "r²SCAN+rVV10", "program": "our DFT code"}, "notes": ["A learned potential took the relaxation's first steps, and DFT finished it. No distortion of lower symmetry was looked for, except any that an order of spins or orbitals brings, so the crystal may be unstable against one.", "The values with spin–orbit coupling rest on a further run, with no atom moved. All the others leave it out. In our tests on six compounds, our DFT code and VASP differed by 0.01 eV per atom on average in the coupling's effect on the formation energy.", "The hull is built from a list of measured and predicted phases of these elements, in the same method. Most of those were relaxed by a learned potential and then loosely by DFT, which in a few left the potential's cell as it was.", "Without spin–orbit coupling, which lowers free atoms of Tl, Pb, Bi and Po, the cohesive energy is too high.", "The states at the Fermi level are averaged over about 0.1 eV.", "A label such as Ca1 counts that element's sites, in the structure's order.", "The formation energy is relative to fcc Ca, rhombohedral Bi, N₂ molecules and trigonal Se.", "Our list of phases has no other structure of this formula, so none was compared."], "structure": {"cell": {"a": 10.016}, "sites": [["Ca", "12d", 0.25, 0, 0.5], ["Ca", "12e", 0.2728, 0, 0], ["Bi", "8c", 0.25, 0.25, 0.25], ["N", "6b", 0, 0.5, 0.5], ["Se", "2a", 0, 0, 0]], "relaxed_in": "r²SCAN+rVV10", "before_relaxation": {"source": "a calculated one from the Alexandria database", "space_group": "Im-3m", "cell": {"a": 10.138}, "sites": [["Ca", "12d", 0.25, 0, 0.5], ["Ca", "12e", 0.2733, 0, 0], ["Bi", "8c", 0.25, 0.25, 0.25], ["N", "6b", 0, 0.5, 0.5], ["Se", "2a", 0, 0, 0]]}}, "values": {"formation_energy_eV_per_atom": -1.252, "energy_above_hull_meV_per_atom": 63, "cohesive_energy_eV_per_atom": 3.94, "band_gap_eV": 0.0, "states_at_fermi_level_per_eV_per_atom": 0.16, "unenhanced_sommerfeld_coefficient_mJ_per_K2_per_mol_of_atoms": 0.37, "density_g_per_cm3": 4.75, "volume_Å3_per_atom": 25.12, "magnetic_order": "none", "formation_energy_with_spin_orbit_eV_per_atom": -1.233, "band_gap_with_spin_orbit_eV": 0.0, "states_at_fermi_level_with_spin_orbit_per_eV_per_atom": 0.16, "dimensions_of_bonding": 3, "is_polar": false, "nearest_neighbours_Å": {"Ca–N": 2.28, "Ca–Se": 2.73, "Ca–Bi": 3.54}, "neighbours": {"Ca1": "2 N at 2.50 Å (180° apart), 8 Ca (4 at 3.38 and 4 at 3.54 Å) and 4 Bi at 3.54 Å", "Ca2": "1 N at 2.28 Å, 1 Se at 2.73 Å (N–Ca–Se 180°), 4 Ca at 3.38 Å and 4 Bi at 3.55 Å", "Bi": "12 Ca (6 at 3.54 and 6 at 3.55 Å) [cuboctahedron]", "N": "6 Ca (2 at 2.28 and 4 at 2.50 Å) [NCa₆ octahedron, uneven bonds]", "Se": "6 Ca at 2.73 Å [SeCa₆ octahedron]"}, "lowest_mixture_of_other_formulas": [{"formula": "Ca3BiN", "space_group": "Pm-3m", "share_of_atoms": 0.75, "formation_energy_eV_per_atom": -1.254, "structure_is_from": "the Materials Project"}, {"formula": "Ca2Bi", "space_group": "I4/mmm", "share_of_atoms": 0.15, "formation_energy_eV_per_atom": -0.938, "structure_is_from": "the Materials Project"}, {"formula": "CaSe", "space_group": "Fm-3m", "share_of_atoms": 0.1, "formation_energy_eV_per_atom": -2.337, "structure_is_from": "the Materials Project"}], "energy_above_that_mixture_meV_per_atom": 63}, "notes_on_the_results": {"notes": ["No moments survive from a start with parallel spins.", "Its Fermi level lies about 0.6 eV above a gap of about 1.0 eV, with 1 electron between them for every 20 atoms."], "on_the_method": {"known_error": "On compounds with a large volume per atom in our tests, it missed measured formation enthalpies by 0.06 eV per atom and volumes by 1.7% on average. Its competing phases and elements may have used any of our builds. Put on one zero, their energies agreed within 0.13 meV per atom in nine of ten, but about one magnetic run in fifty ended in another state."}}, "run_times": {"relaxation_and_ground_state": ["The learned potential PET-MAD, first guess at the structure, which DFT may not use (20 atoms): 15 s on 4 vCPUs (AMD EPYC).", "Our DFT code, r²SCAN+rVV10 single point, 2 runs (20 atoms): 10 s (4×4×4 k-mesh, light settings) and 29 s (3×3×3 k-mesh, spin-polarised) on 4 vCPUs (AMD EPYC).", "Our DFT code, r²SCAN+rVV10 single point, 2 runs (20 atoms): 8 s (6×6×6 k-mesh) and 8 s (4×4×4 k-mesh, spin-polarised, light settings) on 16 vCPUs (AMD EPYC).", "Our DFT code, r²SCAN+rVV10 relaxation (20 atoms, 5×5×5 k-mesh, 5 steps): 11 s on 16 vCPUs (AMD EPYC).", "Our DFT code, r²SCAN+rVV10 single point with band energies (20 atoms, 5×5×5 k-mesh, bands at 29 k-points): 20 s on 16 vCPUs (Intel Xeon).", "Our DFT code, r²SCAN+rVV10 single point with density of states (20 atoms, 32 k-points, 256-point k-mesh for the density of states): 10 s on 16 vCPUs (Intel Xeon).", "Our DFT code, r²SCAN+rVV10+SOC single point with density of states (20 atoms, 32 k-points, 256-point k-mesh for the density of states): 28 s on 16 vCPUs (AMD EPYC).", "Together these used 26 vCPU-minutes."]}}